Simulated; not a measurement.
{"formula": "C8H16Br2S2Se", "space_group": "C2/c", "property": "relaxed structure and formation energy", "method": {"name": "r²SCAN+rVV10", "program": "dft", "known_error": "On molecular and organic crystals with hydrogen in our tests, none with a Hubbard U, it put 14 formation energies 0.1 eV per atom below their measured enthalpies, and made volumes 5% too small, on average. Its competing phases and elements may have used any of our builds. Put on one zero, their energies agreed within 0.13 meV per atom in nine of ten, but about one magnetic run in fifty ended in another state."}, "notes": ["The hull is built from a list of measured and predicted phases of these elements, in the same method. Most of those were relaxed by a learned potential and then loosely by DFT, which in a few left the potential's cell as it was.", "The formation energy leaves out zero-point energy, which matters with so much hydrogen.", "The cohesive energy is relative to free atoms, and not to free molecules.", "The groups are judged by their atoms' distances, and leave out bonds to metals.", "A label such as C1 counts that element's sites, in the structure's order.", "Our list of phases has no other structure of this formula, so none was compared.", "In a crystal of molecules, the gap in r²SCAN+rVV10 was typically 35 to 45% narrower than by G₀W₀ in our tests."], "structure": {"cell": {"a": 15.807, "b": 9.274, "c": 9.285, "beta": 113.02}, "sites": [["C", "8f", 0.083, 0.3948, 0.1556], ["C", "8f", 0.1155, 0.3355, 0.0336], ["C", "8f", 0.1515, 0.3405, 0.3128], ["C", "8f", 0.1637, 0.1789, 0.2958], ["H", "8f", 0.0142, 0.3532, 0.1319], ["H", "8f", 0.0637, 0.3343, 0.9146], ["H", "8f", 0.0798, 0.5126, 0.1507], ["H", "8f", 0.1117, 0.1144, 0.3162], ["H", "8f", 0.1284, 0.3588, 0.4078], ["H", "8f", 0.1775, 0.3894, 0.0355], ["H", "8f", 0.2172, 0.3954, 0.342], ["H", "8f", 0.2318, 0.1399, 0.3703], ["Se", "4a", 0, 0, 0], ["S", "8f", 0.149, 0.1491, 0.0916], ["Br", "8f", 0.1108, 0.1911, 0.6773]], "relaxed_in": "r²SCAN+rVV10", "before_relaxation": {"source": "a measured one from the Crystallography Open Database", "space_group": "C2/c", "cell": {"a": 15.903, "b": 9.336, "c": 9.397, "beta": 112.97}, "sites": [["C", "8f", 0.0859, 0.3914, 0.1566], ["C", "8f", 0.1177, 0.3308, 0.034], ["C", "8f", 0.1527, 0.3354, 0.31], ["C", "8f", 0.1631, 0.1739, 0.2927], ["H", "8f", 0.0232, 0.3587, 0.1372], ["H", "8f", 0.068, 0.336, 0.9298], ["H", "8f", 0.0865, 0.4975, 0.1553], ["H", "8f", 0.1163, 0.1205, 0.3161], ["H", "8f", 0.1296, 0.3541, 0.392], ["H", "8f", 0.1711, 0.3847, 0.0331], ["H", "8f", 0.2125, 0.3837, 0.3387], ["H", "8f", 0.2243, 0.1412, 0.3639], ["Se", "4a", 0, 0, 0], ["S", "8f", 0.1482, 0.145, 0.0908], ["Br", "8f", 0.1075, 0.1913, 0.6734]]}}, "values": {"formation_energy_eV_per_atom": -0.163, "energy_above_hull_meV_per_atom": 35, "cohesive_energy_eV_per_atom": 3.99, "band_gap_eV": 2.31, "gap_is_direct": false, "least_direct_gap_eV": 2.33, "density_g_per_cm3": 2.2, "volume_Å3_per_atom": 10.8, "magnetic_order": "none", "covalent_groups_of_non_metals_per_formula_unit": {"C4H8S": 2, "SeBr2": 1}, "dimensions_of_bonding": 0, "is_polar": false, "nearest_neighbours_Å": {"C–H": 1.09, "C–S": 1.83, "Se–S": 2.57, "Se–Br": 2.58}, "neighbours": {"C1 and C3": "2 H at 1.09 Å (108 to 109° apart) and 2 C at 1.52 to 1.53 Å (C–C–C 106 to 107°)", "C2 and C4": "2 H at 1.09 Å (109 to 110° apart), 1 C at 1.52 to 1.53 Å and 1 S at 1.83 to 1.84 Å (C–C–S 105 to 106°)", "H1, H2, H3, H4, H5, H6, H7 and H8": "1 C at 1.09 Å", "Se": "2 S at 2.57 Å and 2 Br at 2.58 Å [SeS₂Br₂ square, angles 82 to 98°]", "S": "2 C at 1.83 and 1.84 Å (94° apart) and 1 Se at 2.57 Å", "Br": "1 Se at 2.58 Å"}, "lowest_mixture_of_other_formulas": [{"formula": "CH4", "space_group": "I-43m", "share_of_atoms": 0.431, "formation_energy_eV_per_atom": -0.258, "structure_is_from": "the Materials Project"}, {"formula": "H3SBr", "space_group": "R3m", "share_of_atoms": 0.345, "formation_energy_eV_per_atom": -0.253, "structure_is_from": "OQMD"}, {"formula": "C", "share_of_atoms": 0.19}, {"formula": "Se", "share_of_atoms": 0.035}], "energy_above_that_mixture_meV_per_atom": 35}, "measured": ["Measured at 100 K: a = 15.903 Å, b = 9.336 Å, c = 9.397 Å and β = 112.97° (Jolleys et al., Dalton transactions, 2013; COD 7022437). The relaxed volume is 2.5% smaller. In the measured cell, the relaxed fractional coordinates put every atom but H within 0.07 Å of its measured place, and every H within 0.18 Å. A measured place of H is often rough, above all where it was found with X-rays, which hardly see H and put it too near the atom that it is bonded to."], "notes_on_the_results": {"notes": ["DFT reaches this structure both by itself and after a learned potential has taken the relaxation's first steps. No distortion of lower symmetry was looked for, except any that an order of spins or orbitals brings, so the crystal may be unstable against one.", "The strongest bonds, judged by their lengths, form separate C₈H₁₆SeS₂Br₂ groups, and the shortest contact between those is H–H at 2.14 Å. Between atoms other than H it is C–Br at 3.54 Å.", "The formation energy is relative to graphite, H₂ molecules, trigonal Se, orthorhombic S₈ and solid Br₂.", "No moments survive from a start with parallel spins.", "The band gap is indirect, from Γ to the zone-boundary point k = (1, 0, 0). The least direct gap lies at the zone-boundary point k = (1, 0, 0). Here k is in the reciprocal axes of the conventional cell."]}, "run_times": {"relaxation_and_ground_state": ["The learned potential PET-MAD, first guess at the structure, which DFT may not use (58 atoms): 43 s on 4 vCPUs (AMD EPYC).", "r²SCAN+rVV10 single point, 2 runs (58 atoms, spin-polarised): 10 s (18 k-points) and 13 s (16 k-points) on 16 vCPUs (AMD EPYC).", "r²SCAN+rVV10 relaxation, 4 runs (58 atoms): from 12 s to 35 s (both of those: 12 k-points, 6 steps) on 16 vCPUs, summing to 1.7 min.", "r²SCAN+rVV10 single point with band energies, 2 runs (58 atoms, 18 k-points): 15 s (bands at 29 k-points) and 23 s (bands at 52 k-points) on 16 vCPUs (AMD EPYC).", "Together these used 47 vCPU-minutes."]}}